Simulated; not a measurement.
{"formula": "BaSrW2O8", "space_group": "I-4m2", "property": "Raman spectrum", "method": {"name": "harmonic modes at Γ, from force constants, Born charges and Raman tensors by perturbation theory in r²SCAN, with Placzek's formula for a powder's areas at 532 nm and 300 K, off resonance", "program": "The DFT code, with our own scripts for the modes, their symmetries and their areas", "known_error": "In our tests on 40 insulators, half of 110 measured Raman lines were met within 1.4%, and nine in ten within 7%; the line of largest area was the one that is measured strongest in 8 of 10 crystals (whose spectra we took from memory), and no efficiency was set against a measured one."}, "notes": ["Strongest means of largest area. Widths aren't calculated, and a narrow line may stand taller.", "Only a few kinds of bond are examined in naming a mode's motion, so it may also stretch others.", "Polar modes are given at their transverse frequencies, with only the Raman area that is scattered within about 15 cm⁻¹ of those. Their longitudinal and oblique waves scatter at other frequencies, and are left out of the lines, the total and the shares.", "Stability away from Γ wasn't calculated.", "The values leave out spin–orbit coupling.", "The remaining notes are on the crystal's structure and ground state.", "In a wide-gap oxide of Ti, V, Nb, Ta, Mo or W, the gap in r²SCAN is typically 0 to 15% below the measured edge of absorption, by our tests."], "caution": "Some of these results are doubtful; see the notes after them.", "structure": {"cell": {"a": 7.871, "c": 7.028}, "sites": [["Ba", "2a", 0, 0, 0], ["Sr", "2c", 0, 0.5, 0.25], ["W", "2b", 0, 0, 0.5], ["W", "2d", 0, 0.5, 0.75], ["O", "8i", 0.181, 0, 0.6524], ["O", "8i", 0.3242, 0, 0.0914]], "relaxed_in": "r²SCAN", "starting_structure": "a calculated one from the Alexandria database"}, "values": {"lines_allowed_by_symmetry": 22, "strongest_line_cm-1": 335, "strongest_line_percent_of_area": 23, "strongest_line_efficiency_1e-9_per_cm_per_sr": 88, "total_efficiency_1e-9_per_cm_per_sr": 380, "lines": [{"frequency_cm-1": 62, "symmetry": "E", "area_percent_of_strongest": 2, "kinetic_energy_and_motion": "W 64%, O 19%; shifts WO₄ groups"}, {"frequency_cm-1": 78, "symmetry": "B2", "area_percent_of_strongest": 4, "kinetic_energy_and_motion": "W 59%, O 18%, Ba 16%; shifts WO₄ groups"}, {"frequency_cm-1": 84, "symmetry": "E", "area_percent_of_strongest": 4, "kinetic_energy_and_motion": "O 66%, Ba 23%; turns WO₄ groups"}, {"frequency_cm-1": 118, "symmetry": "E", "area_percent_of_strongest": 3, "kinetic_energy_and_motion": "Sr 66%, W 20%"}, {"frequency_cm-1": 125, "symmetry": "B2", "area_percent_of_strongest": 7, "kinetic_energy_and_motion": "Sr 76%"}, {"frequency_cm-1": 155, "symmetry": "E", "area_percent_of_strongest": 27, "kinetic_energy_and_motion": "O 41%, Ba 32%, W 17%"}, {"frequency_cm-1": 156, "symmetry": "B2", "area_percent_of_strongest": 3, "kinetic_energy_and_motion": "Ba 60%, W 24%"}, {"frequency_cm-1": 183, "symmetry": "E", "area_percent_of_strongest": "<1", "kinetic_energy_and_motion": "O 92%; turns WO₄ groups"}, {"frequency_cm-1": 271, "symmetry": "E", "area_percent_of_strongest": "<1", "kinetic_energy_and_motion": "O 88%; bends WO₄ groups"}, {"frequency_cm-1": 285, "symmetry": "B1", "area_percent_of_strongest": 41, "kinetic_energy_and_motion": "O 100%; bends WO₄ groups"}, {"frequency_cm-1": 324, "symmetry": "B2", "area_percent_of_strongest": "<1", "kinetic_energy_and_motion": "O 81%, W 18%; bends WO₄ groups"}, {"frequency_cm-1": 325, "symmetry": "E", "area_percent_of_strongest": "<1", "kinetic_energy_and_motion": "O 91%; bends WO₄ groups"}, {"frequency_cm-1": 330, "symmetry": "B1", "area_percent_of_strongest": "<1", "kinetic_energy_and_motion": "O 100%; bends WO₄ groups"}, {"frequency_cm-1": 335, "symmetry": "A1", "area_percent_of_strongest": 100, "kinetic_energy_and_motion": "O 100%; bends WO₄ groups"}, {"frequency_cm-1": 370, "symmetry": "B2", "area_percent_of_strongest": 11, "kinetic_energy_and_motion": "O 85%; bends WO₄ groups"}, {"frequency_cm-1": 376, "symmetry": "A1", "area_percent_of_strongest": "<1", "kinetic_energy_and_motion": "O 100%; bends WO₄ groups"}, {"frequency_cm-1": 819, "symmetry": "B2", "area_percent_of_strongest": 24, "kinetic_energy_and_motion": "O 88%; stretches W–O antisymmetrically"}, {"frequency_cm-1": 827, "symmetry": "E", "area_percent_of_strongest": 10, "kinetic_energy_and_motion": "O 88%; stretches W–O antisymmetrically"}, {"frequency_cm-1": 843, "symmetry": "B2", "area_percent_of_strongest": 10, "kinetic_energy_and_motion": "O 88%; stretches W–O antisymmetrically"}, {"frequency_cm-1": 848, "symmetry": "E", "area_percent_of_strongest": 31, "kinetic_energy_and_motion": "O 89%; stretches W–O antisymmetrically"}, {"frequency_cm-1": 946, "symmetry": "A1", "area_percent_of_strongest": 59, "kinetic_energy_and_motion": "O 100%; stretches W–O symmetrically"}, {"frequency_cm-1": 971, "symmetry": "A1", "area_percent_of_strongest": 95, "kinetic_energy_and_motion": "O 100%; stretches W–O symmetrically"}], "optical_modes_by_where_symmetry_allows_them": {"Raman": "4A1 + 2B1", "Raman and infrared": "7B2 + 9E", "neither Raman nor infrared": "2A2"}, "mean_electronic_permittivity": 2.91}, "ground_state": {"method": "r²SCAN", "program": "dft", "energy_above_hull_meV_per_atom": 58, "magnetic_order": "none"}, "notes_on_the_results": {"notes": ["The line at 971 cm⁻¹ is 95% as strong as the strongest, so a small error could make them change places.", "In the vibration at 335 cm⁻¹, with the largest move of an atom taken as 0.1 Å, the first-order changes of length include −0.03 to +0.10 Å for Sr–O (2.60 to 2.77 Å long, and changing most at 2.77) and −0.04 to +0.09 Å for Ba–O (2.63 to 2.83 Å long, and changing most at 2.83).", "For the three strongest lines, the sites with at least 15% of the kinetic energy are: O2 (53%) and O1 (47%) in the A1 line at 335 cm⁻¹; O2 (99%) in the A1 line at 971 cm⁻¹; O1 (99%) in the A1 line at 946 cm⁻¹. An element's sites are numbered in the structure's order."]}, "run_times": {"this_property": ["r²SCAN DFPT Γ-point phonons, permittivity and Born charges with their ground state (12 atoms, 45 k-points, further k-points of its own for the field's response): 33 s on 16 vCPUs (Intel Xeon).", "r²SCAN DFPT Raman tensors and χ⁽²⁾ with their ground state (12 atoms, 3×3×3 k-mesh, further k-points of its own for the field's response): 16 s on 16 vCPUs (AMD EPYC).", "Together these used 13 vCPU-minutes."]}}